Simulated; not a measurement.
{"formula": "Sc2Mg2Fe", "space_group": "I4/mmm", "property": "Bader charges", "method": {"name": "r²SCAN, with Bader's analysis of the density", "program": "our DFT code", "known_error": "In our tests on over 100 crystals, our DFT code's and VASP's mean charges of an element differed by 0.01 e in the median, and by about 0.3 e at most, in perchlorates, where our DFT code's match a calculation with all the electrons."}, "notes": ["A Bader charge is not an oxidation state: in a salt it's usually smaller, and in an alloy it also counts how the atoms share the space.", "Our own script averages the atoms' charges, and gives any maximum of the density on a bond between two like atoms of a non-metal or metalloid to those atoms.", "Electrons between the atoms, as in an electride, count as an atom's unless the density has a maximum there.", "The remaining notes are on the crystal's structure and ground state.", "r²SCAN puts the magnetic metals Cr, Fe and Co too low in energy beside many of their compounds, so one that has been made can seem unstable, most of all where that element is among its competing phases.", "r²SCAN can give a metal moments that are too large, or that the real one lacks, and can choose the wrong order."], "values": {"mean_charges_e": {"Sc": 1.22, "Mg": -0.22, "Fe": -2.0}, "mean_basin_volumes_Å3": {"Sc": 14.0, "Mg": 24.2, "Fe": 26.8}}, "structure": {"cell": {"a": 3.238, "c": 19.681}, "sites": [["Sc", "4e", 0, 0, 0.4215], ["Mg", "4e", 0, 0, 0.1963], ["Fe", "2a", 0, 0, 0]], "relaxed_in": "r²SCAN", "starting_structure": "a calculated one from the Alexandria database"}, "ground_state": {"method": "r²SCAN", "program": "our DFT code", "energy_above_hull_meV_per_atom": 31, "magnetic_order": "antiferromagnetic"}, "run_times": {"this_property": ["Our DFT code, r²SCAN single point with Bader charges (10 atoms, 512 k-points, spin-polarised): 17 s on 16 vCPUs (AMD EPYC)."]}}